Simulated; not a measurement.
{"formula": "AcMgAgP2", "space_group": "P3m1", "property": "spin–orbit splittings at the band edges", "method": {"name": "r²SCAN with spin–orbit coupling", "program": "dft", "known_error": "In our tests on 11 semiconductors with no atom heavier than tellurium, r²SCAN's split-off energies were typically 5% under the measured ones (in Carrier and Wei, arXiv:cond-mat/0403409), while its gaps are usually too narrow, and its spin splittings have had only one test against measurement (Sakano et al., arXiv:1205.3005)."}, "notes": ["The bands, and so the gap, were made self-consistent with spin–orbit coupling, with no atom moved.", "Coordinates of k are in the reciprocal axes of the conventional cell."], "values": {"r²SCAN_gap_without_the_coupling_eV": 1.08, "r²SCAN_gap_with_the_coupling_eV": 1.07, "valence_top_at": "near k = (0, 0, 0.01)", "conduction_bottom_at": "near k = (0.5, 0, 0.49)", "valence_spin_splitting_meV": 2, "valence_spin_splitting_coefficient_α_eV_Å": 0.11, "conduction_spin_splitting_meV": 1, "conduction_spin_splitting_coefficient_α_eV_Å": 0.09}, "structure": {"cell": {"a": 4.348, "c": 7.166}, "sites": [["Ac", "1a", 0, 0, 0], ["Mg", "1b", "1/3", "2/3", 0.4037], ["Ag", "1c", "2/3", "1/3", 0.6499], ["P", "1b", "1/3", "2/3", 0.7619], ["P", "1c", "2/3", "1/3", 0.2733]], "relaxed_in": "r²SCAN", "starting_structure": "a calculated one, made by putting other elements into a structure from the Materials Project or the Crystallography Open Database and relaxing it with the learned potential PET-OMat"}, "ground_state": {"method": "r²SCAN", "program": "dft", "energy_above_hull_meV_per_atom": 0, "magnetic_order": "none"}, "notes_on_the_results": {"notes": ["Without the coupling, neither edge is a threefold level that lies clear of the other bands, so no split-off energy is given.", "Spins at the valence edge: the band's two branches lie 1.9 meV apart. The edge lies 0.009 Å⁻¹ from Γ, where time reversal makes them meet, and under 1 meV higher than the band there. Near Γ they part by 2αk, with a linear coefficient α of 0.11 eV Å along [0 0 1] and next to nothing across it. The two branches carry next to no spin.", "Spins at the conduction edge: the band's two branches lie within 1 meV of each other. Near L they part by 2αk, with a linear coefficient α of 0.09 eV Å roughly along [2 1 −2], under 0.05 along [0 1 0], and next to nothing at right angles to both. The spins mix Rashba's pattern with Dresselhaus's. Their component along any one axis makes up at most 86% of their squared length, with each direction of k weighted by its splitting squared. The points that are equivalent to it, or nearly, have other axes, and over them all the share is 46%. Rashba's pattern makes up 16% of the spins' squared length, with the same weights.", "The remaining notes are on the crystal's structure and ground state.", "At its size, the gap in r²SCAN is typically 20 to 40% too narrow, by our tests, and can be under half the real one."]}, "run_times": {"this_property": ["r²SCAN+SOC single point with band energies (5 atoms, 108 k-points, with a search for the band edges over many further k-points): 25 s on 16 vCPUs (AMD EPYC)."]}}